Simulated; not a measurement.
{"formula": "Ag2ZrF7", "space_group": "C2/c", "property": "Bader charges", "method": {"name": "r²SCAN, with Bader's analysis of the density", "program": "our DFT code", "known_error": "In our tests on over 100 crystals, our DFT code's and VASP's mean charges of an element differed by 0.01 e in the median, and by about 0.3 e at most, in perchlorates, where our DFT code's match a calculation with all the electrons."}, "notes": ["Sites are numbered by element in the order of the structure's list, and are given only where an element's atoms differ by 0.05 e or more.", "A Bader charge is not an oxidation state: in a salt it's usually smaller, and in an alloy it also counts how the atoms share the space.", "Our own script averages the atoms' charges, and gives any maximum of the density on a bond between two like atoms of a non-metal or metalloid to those atoms.", "The remaining notes are on the crystal's structure and ground state.", "r²SCAN can choose the wrong magnetic order, or give one to a crystal that really has none."], "caution": "The crystal's structure or ground state is in some doubt; see the notes after the results.", "values": {"mean_charges_e": {"Ag": 1.09, "Zr": 2.88, "F": -0.72}, "charges_of_unlike_sites_e": {"F1": -0.66, "F2": -0.76, "F3": -0.73, "F4": -0.71}, "mean_basin_volumes_Å3": {"Ag": 16.3, "Zr": 9.1, "F": 11.2}}, "structure": {"cell": {"a": 11.917, "b": 6.282, "c": 7.421, "beta": 120.16}, "sites": [["Ag", "8f", 0.1642, -0.004, 0.228], ["Zr", "4e", 0, 0.5062, 0.25], ["F", "4e", 0, 0.8852, 0.25], ["F", "8f", 0.076, 0.3576, 0.0548], ["F", "8f", 0.1218, 0.2631, 0.4207], ["F", "8f", 0.1845, 0.3681, 0.8259]], "relaxed_in": "r²SCAN", "starting_structure": "a calculated one from the Alexandria database"}, "ground_state": {"method": "r²SCAN", "program": "our DFT code", "energy_above_hull_meV_per_atom": 16, "magnetic_order": "ferromagnetic", "kind_of_order_is_decided_in_this_method": false}, "notes_on_the_results": {"notes": ["The remaining notes are on the crystal's structure and ground state.", "The magnetic order is undecided, since the lowest states are too close to rank with confidence.", "The gap depends on the order: in r²SCAN and on the same k-points, another state, with opposed spins and no net moment, has a gap that is 0.12 eV wider.", "Without a U, the gap in r²SCAN of a compound with moments on an open d shell can be several times too narrow."]}, "run_times": {"this_property": ["Our DFT code, r²SCAN single point with Bader charges (20 atoms, 180 k-points, spin-polarised): 33 s on 16 vCPUs (AMD EPYC)."]}}